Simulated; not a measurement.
{"formula": "SrHf0.5Ru0.5O3", "space_group": "I4/mcm", "property": "random alloy", "of": {"alloy": "SrHf1-xRuxO3", "x": 0.5}, "method": {"name": "r²SCAN on a special quasirandom cell of 80 atoms, at 0 K and without the entropy of mixing", "program": "The DFT code, and icet 4.0 for the arrangement", "known_error": "We have no test on such alloys, and in our tests on eight alloys of two metals, the mixing energy missed the measured or fitted one by 17 meV per atom on average, and by 48 in Cu–Au."}, "notes": ["In our tests on metals, r²SCAN made strong magnets' moments 14% too large on average, and gave moments to many that have no magnetic order, which can also shift a mixing energy.", "Without a U, r²SCAN's gap in a compound with moments on an open d shell can be several times too narrow, or missing.", "Spin–orbit coupling is left out, though it is strong on Ru, and can change or remove the moments, and with them the order and any gap.", "The distances are means over each shared site's 6 nearest atoms in the structure that is given, and leave out any bond that the cell has formed since.", "The formation energy is relative to fcc Sr (ferromagnetic in r²SCAN, unlike the real metal; the moments lower that metal by about 8 meV per Sr atom), hcp Hf, hcp Ru and O₂ molecules."], "caution": "Some of these results are doubtful; see the notes after them.", "values": {"mixing_energy_meV_per_atom": -0.2, "interaction_parameter_eV_per_shared_site": -0.004, "formation_energy_eV_per_atom": -2.846, "net_spin_moment_μB_per_atom": 0.2, "mean_sizes_of_spin_moments_in_atomic_spheres_μB": {"Ru": 1.13, "O": 0.08}, "density_g_per_cm3": 7.1, "volume_Å3_per_atom": 12.88, "volume_above_vegards_law_percent": -0.1, "mean_lengths_of_the_given_structures_bonds_Å": {"Hf–O": 2.06, "Ru–O": 2.0}}, "structure": {"cell": {"a": 5.671, "c": 8.009}, "sites": [["Sr", "4b", 0, 0.5, 0.25], [{"Hf": 0.5, "Ru": 0.5}, "4c", 0, 0, 0], ["O", "4a", 0, 0, 0.25], ["O", "8h", 0.2224, 0.7224, 0]], "relaxed_in": "r²SCAN", "starting_structure": "one between the relaxed SrHfO3 and SrRuO3, both begun in the structure of SrHfO3, which is a calculated one from the Materials Project"}, "ground_state": {"method": "r²SCAN", "program": "dft", "energy_above_hull_meV_per_atom": 6}, "notes_on_the_results": {"notes": ["The cell didn't keep the structure that is given, since the atoms of one kind of site moved 0.26 Å together, so its values are those of a distorted form.", "The cell has no gap in r²SCAN, so HSE06 wasn't run.", "By a learned potential, SrHfO3 would distort in this structure and gain 6 meV per atom. Its energy and volume leave that out, while the alloy's cell was free to distort, so the mixing energy may be too low, and the departure from Vegard's law may be the distortion's.", "By a learned potential, SrRuO3 would distort in this structure and gain 6 meV per atom. Its energy and volume leave that out, while the alloy's cell was free to distort, so the mixing energy may be too low, and the departure from Vegard's law may be the distortion's.", "Among measured and predicted phases the hull is of SrHfO3 (Pnma) and SrRuO3 (Pnma), and lies 6 meV per atom below the end members in this structure, from which the mixing energy is taken.", "The mixing energy takes the end members on the cell's own k-points, and would be −0.2 meV per atom with them on their usual meshes. In our tests on small cells of metals, the k-points left errors of up to 4 meV per atom in the mixing energy.", "The cell's spins were started in the ferromagnetic order that was found for SrRuO3. No other start was tried, so a lower state may exist, and a real alloy's spins may be disordered. The mixing energy is taken from each end member's own lowest state, which for SrHfO3 has no moments.", "The structure is the supercell's average, in SrHfO3's symmetry, and the atoms lie up to 0.47 Å from its sites. A learned potential took the relaxation's first steps, and DFT finished it."]}, "run_times": {"this_property": ["r²SCAN single point, 3 runs (10 atoms): from 6 s (75 k-points) to 22 s (75 k-points, spin-polarised) on 4 vCPUs, summing to 44 s.", "r²SCAN relaxation (10 atoms, 75 k-points, 5 steps): 9 s on 4 vCPUs (Intel Xeon Platinum 8488C).", "r²SCAN single point with band energies, 2 runs (10 atoms, 75 k-points): 4 s (bands at 17 k-points) and 6 s (bands at 60 k-points) on 4 vCPUs (AMD EPYC 9R45).", "r²SCAN+SOC single point with band energies, 2 runs (10 atoms, 75 k-points): 19 s (bands at 10 k-points) and 26 s (with a search for the band edges over many further k-points) on 4 vCPUs (Intel Xeon).", "The learned potential PET-MAD, first guess at the structure, which DFT may not use (10 atoms): 11 s on 4 vCPUs (AMD EPYC).", "r²SCAN single point, 11 runs: from 5 s (10 atoms, 144 k-points, light settings) to 18 s (10 atoms, 9×9×9 k-mesh, spin-polarised) on 4 vCPUs (AMD EPYC), summing to 2.1 min.", "r²SCAN single point, 5 runs (spin-polarised): from 11 s (20 atoms, 108 k-points, light settings) to 31 s (40 atoms, 196 k-points) on 16 vCPUs (AMD EPYC), summing to 79 s.", "r²SCAN single point (80 atoms, 5×5×5 k-mesh, spin-polarised): 9.8 min on 32 vCPUs (AMD EPYC).", "r²SCAN relaxation, 7 runs (spin-polarised): from 12 s (10 atoms, 7×7×7 k-mesh, 7 steps) to 12 min (80 atoms, 48 k-points, 5 steps) on 16 vCPUs (AMD EPYC), summing to 14 min.", "r²SCAN single point with band energies (10 atoms, 9×9×9 k-mesh, bands at 163 k-points, spin-polarised): 16 s on 16 vCPUs (AMD EPYC).", "r²SCAN single point with band energies (10 atoms, 9×9×9 k-mesh, bands at 3 k-points, spin-polarised): 18 s on 4 vCPUs (AMD EPYC).", "The learned potential PET-OMat, relaxations of the shaken end members, with the choice of their supercell (80 atoms): 86 s on 4 vCPUs (AMD EPYC).", "icet and the learned potential PET-OMat, search for a special quasirandom structure, and its relaxation to start DFT from (80 atoms): 73 s on 4 vCPUs (AMD EPYC).", "r²SCAN relaxation, unconverged (80 atoms, 48 k-points, spin-polarised, 6 steps): 17 min on 16 vCPUs (AMD EPYC).", "Together these used 14 vCPU-hours.", "Of these, the runs added for a random alloy's supercell (methods run: r²SCAN, a learned potential) used 14 vCPU-hours.", "A calculation may also rest on runs that weren't added for it.", "Its runs, timed or not, include those on its pure end members."]}}